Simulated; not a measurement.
{"material": "amorphous ZrO₂ on GaAs", "family": "amorphous insulators on silicon, germanium and other cubic channels", "design": {"channel": "GaAs", "host": "Zr", "guest": null, "share": 0.5, "nitrogen": 0}, "what": "one periodic stack of amorphous ZrO₂ and GaAs(001), with two interfaces", "formula": "Ga48Zr42As40O96", "method": "A stack is periodic, with two abrupt interfaces on GaAs(001), and has no native oxide, interlayer, hydrogen or fixed charge. Both of the channel's faces end in Ga. The insulator has just enough extra anions to take the electrons of the faces' cut bonds. The insulator was melted and quenched between the faces by the learned potential PET-MAD, with every mass set to 25 u, under restraints that keep the channel whole, its back bonds free of anions, the anions apart and the film unpolarised. Then r²SCAN relaxed it for up to about eight steps at one k-point, with the channel's inner planes held, and lined up the two sides by the potentials at their atoms. The insulator's edges are medians over 6 cells of the glass alone, which PET-MAD quenched and r²SCAN relaxed. They are from PBE0 with 1/ε∞ of exact exchange, in one snapshot of PET-MAD's zero-point and 300 K vibrations. The channel's edges are HSE06's at r²SCAN's lattice, with the valence edge raised as spin–orbit coupling raises r²SCAN's. The code is our DFT code, but for the channel's lattice and spin–orbit shift and the glass's ε∞, which are VASP's.", "check_against_measurements": {"summary": "This method failed its check, against internal photoemission from one group on 12 channels and photoemission from seven groups on silicon. Between channels, a change in the insulator's conduction edge over the channel's valence edge was 0.68 eV off (root mean square), where 0.5 was allowed and predicting no change gives 0.70. A change of insulator was 0.69 eV off for electrons, against 0.64, and 0.87 for holes, against 0.92. Without silica, both were about twice as far off as predicting no change. Against internal photoemission, the conduction edges of insulators other than silica lay 0.5 eV too low on silicon, on average, and 0.5 eV too high on germanium. Barriers for holes were 0.7 eV too high on average, and Al₂O₃'s and HfO₂'s on silicon 0.9 to 2.3 eV too high. Nine of the alloy channels weren't compared, SiGe among them. The channel's gap, which the barrier for electrons subtracts, is unchecked, as are the density, the permittivity and the bonds.", "properties": {}}, "caveats": ["The potential feels no long-range field, and it sets where the ions near the interface end up, and so the interface's dipole. Melting eight pairs again in r²SCAN moved their mean barriers by up to 0.7 eV, and the standard errors leave that out.", "A stack has a gap if r²SCAN gives it over 0.3 eV at its one k-point. The others are averaged in, and the mean is unsound if they are the majority.", "By our own rule, a cell is partly crystallised if its cations' strongest Bragg peak is over half a perfect crystal's. Glassy ones have 0.15 to 0.4 of it, and some lie between.", "The hybrid's gaps of these glasses can miss those of real films by about 2 eV either way. Silica's is 9.9 eV against a measured 8.9 (Afanas'ev and Stesmans, 2000)."], "this_stack": {"electron_barrier_ev": 1.664, "hole_barrier_ev": 2.552, "r2scan_gap_at_one_k_point_ev": 1.809}, "mean_of_all_stacks": {"electron_barrier_ev": 1.472, "hole_barrier_ev": 2.744, "percent_with_a_gap": 100.0}, "partly_crystallised": false, "strongest_bragg_peak_of_the_cations": 0.192, "mean_atom_of_the_channel_faces": {"bonds_to_insulator_anions": 2.125, "bonds_to_insulator_cations": 0.062, "bonds_along_the_face": 0.0, "share_with_under_four_bonds": 0.0}, "largest_force_left_ev_angstrom": 0.21, "quench_ps": 14.1, "structure_from_learned_potential": {"lattice_angstrom": [[11.336, 0.0, 0.0], [0.0, 11.336, 0.0], [0.0, 0.0, 30.746]], "sites_fractional": [["Ga", 0.0247, 0.0048, 0.4599], ["Ga", 0.3024, 0.2877, 0.4645], ["Ga", 0.9954, 0.4978, 0.4652], ["Ga", 0.2826, 0.7663, 0.4535], ["Ga", 0.4673, 0.9848, 0.4595], ["Ga", 0.7992, 0.2769, 0.4745], ["Ga", 0.521, 0.4976, 0.4564], ["Ga", 0.7129, 0.7163, 0.4614], ["As", 0.1356, 0.3798, 0.4215], ["As", 0.3768, 0.1348, 0.4147], ["As", 0.1327, 0.873, 0.4107], ["As", 0.3894, 0.6223, 0.4125], ["As", 0.6487, 0.3641, 0.4185], ["As", 0.8838, 0.1297, 0.4212], ["As", 0.6177, 0.8712, 0.4174], ["As", 0.8765, 0.6285, 0.418], ["Ga", 0.0058, 0.2515, 0.3716], ["Ga", 0.2522, 0.006, 0.3679], ["Ga", 0.9997, 0.7508, 0.3686], ["Ga", 0.2504, 0.5019, 0.3697], ["Ga", 0.5095, 0.2525, 0.37], ["Ga", 0.7518, 0.0014, 0.3724], ["Ga", 0.5045, 0.7532, 0.3667], ["Ga", 0.7554, 0.5, 0.3701], ["As", 0.125, 0.125, 0.3226], ["As", 0.375, 0.375, 0.3226], ["As", 0.125, 0.625, 0.3226], ["As", 0.375, 0.875, 0.3226], ["As", 0.625, 0.125, 0.3226], ["As", 0.875, 0.375, 0.3226], ["As", 0.625, 0.625, 0.3226], ["As", 0.875, 0.875, 0.3226], ["Ga", 0.0, 0.0, 0.2765], ["Ga", 0.25, 0.25, 0.2765], ["Ga", 0.0, 0.5, 0.2765], ["Ga", 0.25, 0.75, 0.2765], ["Ga", 0.5, 0.0, 0.2765], ["Ga", 0.75, 0.25, 0.2765], ["Ga", 0.5, 0.5, 0.2765], ["Ga", 0.75, 0.75, 0.2765], ["As", 0.125, 0.375, 0.2304], ["As", 0.375, 0.125, 0.2304], ["As", 0.125, 0.875, 0.2304], ["As", 0.375, 0.625, 0.2304], ["As", 0.625, 0.375, 0.2304], ["As", 0.875, 0.125, 0.2304], ["As", 0.625, 0.875, 0.2304], ["As", 0.875, 0.625, 0.2304], ["Ga", 0.0, 0.25, 0.1844], ["Ga", 0.25, 0.0, 0.1844], ["Ga", 0.0, 0.75, 0.1844], ["Ga", 0.25, 0.5, 0.1844], ["Ga", 0.5, 0.25, 0.1844], ["Ga", 0.75, 0.0, 0.1844], ["Ga", 0.5, 0.75, 0.1844], ["Ga", 0.75, 0.5, 0.1844], ["As", 0.125, 0.125, 0.1383], ["As", 0.375, 0.375, 0.1383], ["As", 0.125, 0.625, 0.1383], ["As", 0.375, 0.875, 0.1383], ["As", 0.625, 0.125, 0.1383], ["As", 0.875, 0.375, 0.1383], ["As", 0.625, 0.625, 0.1383], ["As", 0.875, 0.875, 0.1383], ["Ga", 0.9984, 0.0039, 0.0914], ["Ga", 0.2419, 0.254, 0.0907], ["Ga", 0.9993, 0.5013, 0.0902], ["Ga", 0.2538, 0.7457, 0.0937], ["Ga", 0.4972, 0.0042, 0.091], ["Ga", 0.7435, 0.2584, 0.0905], ["Ga", 0.5031, 0.4996, 0.0936], ["Ga", 0.7503, 0.7555, 0.0886], ["As", 0.1192, 0.3768, 0.0397], ["As", 0.3729, 0.1343, 0.0462], ["As", 0.1363, 0.8757, 0.05], ["As", 0.3845, 0.6258, 0.0463], ["As", 0.6301, 0.3976, 0.0441], ["As", 0.8674, 0.1326, 0.0436], ["As", 0.6226, 0.8938, 0.039], ["As", 0.8769, 0.6262, 0.0435], ["Ga", 0.9658, 0.2711, 0.993], ["Ga", 0.2712, 0.9867, 0.0028], ["Ga", 0.9966, 0.772, 0.0036], ["Ga", 0.276, 0.4885, 0.0003], ["Ga", 0.4875, 0.2784, 0.0039], ["Ga", 0.7123, 0.0585, 0.9911], ["Ga", 0.5276, 0.7319, 0.9996], ["Ga", 0.7628, 0.5166, 0.9844], ["O", 0.8591, 0.3775, 0.9668], ["O", 0.0309, 0.6285, 0.8788], ["Zr", 0.4088, 0.3723, 0.5552], ["Zr", 0.568, 0.5934, 0.9077], ["O", 0.5995, 0.457, 0.7423], ["Zr", 0.3142, 0.2957, 0.6689], ["Zr", 0.2178, 0.3204, 0.7888], ["O", 0.6135, 0.7141, 0.6], ["O", 0.2694, 0.211, 0.9087], ["Zr", 0.6288, 0.1013, 0.5525], ["Zr", 0.3761, 0.9946, 0.63], ["Zr", 0.7291, 0.4605, 0.8034], ["O", 0.2249, 0.6272, 0.842], ["Zr", 0.1814, 0.9097, 0.5276], ["O", 0.6234, 0.4981, 0.6461], ["Zr", 0.8056, 0.1504, 0.681], ["Zr", 0.9997, 0.209, 0.8734], ["O", 0.3019, 0.6624, 0.6111], ["O", 0.8844, 0.8836, 0.8946], ["O", 0.8896, 0.51, 0.8327], ["O", 0.0787, 0.3844, 0.8994], ["O", 0.904, 0.8321, 0.6159], ["O", 0.8698, 0.1074, 0.8511], ["O", 0.0471, 0.5976, 0.694], ["O", 0.7467, 0.1532, 0.7454], ["O", 0.6201, 0.5954, 0.4893], ["Zr", 0.271, 0.3862, 0.91], ["O", 0.0418, 0.549, 0.5213], ["O", 0.2646, 0.4715, 0.5616], ["O", 0.5176, 0.0975, 0.7556], ["Zr", 0.719, 0.5442, 0.7018], ["Zr", 0.1628, 0.8005, 0.7261], ["O", 0.8422, 0.3241, 0.8817], ["O", 0.0272, 0.8157, 0.6824], ["O", 0.1041, 0.8074, 0.5766], ["O", 0.37, 0.496, 0.6663], ["O", 0.7274, 0.8777, 0.8146], ["Zr", 0.1776, 0.6956, 0.9092], ["Zr", 0.3849, 0.5568, 0.8306], ["O", 0.662, 0.4524, 0.9348], ["O", 0.7575, 0.4351, 0.5728], ["O", 0.1503, 0.0176, 0.9633], ["O", 0.009, 0.2808, 0.5693], ["O", 0.4114, 0.514, 0.8964], ["O", 0.4591, 0.7209, 0.9447], ["O", 0.5905, 0.5316, 0.8392], ["Zr", 0.754, 0.9913, 0.8697], ["O", 0.4718, 0.8534, 0.6518], ["O", 0.216, 0.9305, 0.6576], ["O", 0.6281, 0.0673, 0.8293], ["O", 0.3739, 0.9633, 0.9558], ["O", 0.7561, 0.7503, 0.5181], ["Zr", 0.251, 0.0374, 0.9061], ["O", 0.1609, 0.3987, 0.6749], ["O", 0.8654, 0.5, 0.6635], ["O", 0.9354, 0.2616, 0.6932], ["O", 0.5601, 0.049, 0.4997], ["Zr", 0.6207, 0.7235, 0.8106], ["Zr", 0.985, 0.4203, 0.7108], ["O", 0.2222, 0.2252, 0.7302], ["O", 0.7908, 0.1906, 0.5243], ["O", 0.4327, 0.325, 0.7186], ["O", 0.2998, 0.3869, 0.8459], ["O", 0.6605, 0.6616, 0.9701], ["O", 0.0807, 0.451, 0.7708], ["O", 0.6397, 0.8894, 0.9134], ["Zr", 0.8855, 0.8333, 0.5512], ["O", 0.5206, 0.0494, 0.5981], ["O", 0.218, 0.7288, 0.5074], ["O", 0.6165, 0.3039, 0.8035], ["O", 0.0808, 0.0387, 0.8843], ["O", 0.4167, 0.4004, 0.4855], ["Zr", 0.479, 0.6263, 0.6285], ["Zr", 0.3329, 0.09, 0.7435], ["O", 0.7493, 0.1904, 0.6125], ["O", 0.6705, 0.2803, 0.6793], ["O", 0.2912, 0.2488, 0.5234], ["Zr", 0.6694, 0.9985, 0.766], ["O", 0.9887, 0.178, 0.9435], ["O", 0.6154, 0.194, 0.9773], ["O", 0.417, 0.0286, 0.8719], ["O", 0.0453, 0.0336, 0.5712], ["O", 0.0918, 0.2436, 0.8214], ["O", 0.3206, 0.4749, 0.7736], ["Zr", 0.1816, 0.6258, 0.5597], ["O", 0.8793, 0.8752, 0.9791], ["O", 0.567, 0.2554, 0.8904], ["O", 0.5715, 0.2736, 0.5543], ["O", 0.8603, 0.6336, 0.5787], ["O", 0.0746, 0.7815, 0.9501], ["O", 0.2754, 0.005, 0.5702], ["O", 0.3817, 0.1134, 0.6794], ["Zr", 0.1705, 0.171, 0.5618], ["O", 0.544, 0.6532, 0.6926], ["O", 0.9946, 0.8855, 0.5021], ["Zr", 0.4573, 0.8672, 0.9048], ["Zr", 0.7086, 0.2779, 0.9253], ["O", 0.2376, 0.2022, 0.6178], ["Zr", 0.4358, 0.5304, 0.7291], ["O", 0.446, 0.3204, 0.6199], ["Zr", 0.5924, 0.2675, 0.7396], ["O", 0.7233, 0.6244, 0.7735], ["O", 0.483, 0.7304, 0.8596], ["Zr", 0.8917, 0.1348, 0.5777], ["O", 0.7933, 0.9848, 0.5589], ["Zr", 0.9347, 0.4585, 0.5647], ["Zr", 0.9293, 0.4814, 0.8993], ["O", 0.4681, 0.6468, 0.7801], ["Zr", 0.622, 0.8261, 0.6854], ["O", 0.8668, 0.6046, 0.9422], ["Zr", 0.4967, 0.1757, 0.8399], ["O", 0.2168, 0.5476, 0.9466], ["O", 0.7769, 0.0829, 0.9343], ["O", 0.3442, 0.8978, 0.4824], ["O", 0.0703, 0.7317, 0.7761], ["O", 0.2491, 0.9397, 0.7504], ["Zr", 0.0562, 0.9323, 0.6316], ["O", 0.2739, 0.6737, 0.7089], ["O", 0.3712, 0.3703, 0.9726], ["O", 0.7142, 0.9776, 0.6956], ["O", 0.8272, 0.4387, 0.7449], ["O", 0.5879, 0.8426, 0.7491], ["O", 0.065, 0.5692, 0.6087], ["Zr", 0.6309, 0.3406, 0.6155], ["Zr", 0.6828, 0.6047, 0.5571], ["Zr", 0.9271, 0.6741, 0.6492], ["O", 0.5164, 0.5176, 0.5714], ["O", 0.9325, 0.0664, 0.642], ["O", 0.7719, 0.7111, 0.6821], ["Zr", 0.9816, 0.9929, 0.9396], ["O", 0.8866, 0.405, 0.4961], ["O", 0.3453, 0.1869, 0.8014], ["O", 0.2692, 0.8423, 0.8934], ["Zr", 0.2009, 0.5682, 0.6606], ["Zr", 0.0602, 0.5934, 0.8124], ["O", 0.1418, 0.0694, 0.4956], ["O", 0.7091, 0.6863, 0.8781], ["Zr", 0.7873, 0.7654, 0.9294]]}, "structure_after_r2scan": {"lattice_angstrom": [[11.336, 0.0, 0.0], [0.0, 11.336, 0.0], [0.0, 0.0, 30.746]], "sites_fractional": [["Ga", 0.016, 0.9955, 0.4589], ["Ga", 0.3015, 0.286, 0.4612], ["Ga", 0.9893, 0.4914, 0.464], ["Ga", 0.2786, 0.7615, 0.4533], ["Ga", 0.4615, 0.9786, 0.4582], ["Ga", 0.7932, 0.2668, 0.4745], ["Ga", 0.5137, 0.4874, 0.4582], ["Ga", 0.7051, 0.7073, 0.4622], ["As", 0.1326, 0.3775, 0.4205], ["As", 0.3749, 0.1307, 0.4132], ["As", 0.13, 0.8687, 0.4103], ["As", 0.3864, 0.6167, 0.4134], ["As", 0.6449, 0.3597, 0.4187], ["As", 0.88, 0.1249, 0.4205], ["As", 0.6139, 0.8646, 0.4177], ["As", 0.8713, 0.6247, 0.4183], ["Ga", 0.004, 0.2495, 0.3713], ["Ga", 0.2499, 0.0033, 0.3675], ["Ga", 0.9961, 0.7471, 0.3685], ["Ga", 0.2479, 0.4998, 0.3692], ["Ga", 0.5076, 0.2504, 0.3695], ["Ga", 0.748, 0.9974, 0.3722], ["Ga", 0.5008, 0.7484, 0.3668], ["Ga", 0.7517, 0.4967, 0.3701], ["As", 0.125, 0.125, 0.3226], ["As", 0.375, 0.375, 0.3226], ["As", 0.125, 0.625, 0.3226], ["As", 0.375, 0.875, 0.3226], ["As", 0.625, 0.125, 0.3226], ["As", 0.875, 0.375, 0.3226], ["As", 0.625, 0.625, 0.3226], ["As", 0.875, 0.875, 0.3226], ["Ga", 0.0, 0.0, 0.2765], ["Ga", 0.25, 0.25, 0.2765], ["Ga", 0.0, 0.5, 0.2765], ["Ga", 0.25, 0.75, 0.2765], ["Ga", 0.5, 0.0, 0.2765], ["Ga", 0.75, 0.25, 0.2765], ["Ga", 0.5, 0.5, 0.2765], ["Ga", 0.75, 0.75, 0.2765], ["As", 0.125, 0.375, 0.2304], ["As", 0.375, 0.125, 0.2304], ["As", 0.125, 0.875, 0.2304], ["As", 0.375, 0.625, 0.2304], ["As", 0.625, 0.375, 0.2304], ["As", 0.875, 0.125, 0.2304], ["As", 0.625, 0.875, 0.2304], ["As", 0.875, 0.625, 0.2304], ["Ga", 0.0, 0.25, 0.1844], ["Ga", 0.25, 0.0, 0.1844], ["Ga", 0.0, 0.75, 0.1844], ["Ga", 0.25, 0.5, 0.1844], ["Ga", 0.5, 0.25, 0.1844], ["Ga", 0.75, 0.0, 0.1844], ["Ga", 0.5, 0.75, 0.1844], ["Ga", 0.75, 0.5, 0.1844], ["As", 0.125, 0.125, 0.1383], ["As", 0.375, 0.375, 0.1383], ["As", 0.125, 0.625, 0.1383], ["As", 0.375, 0.875, 0.1383], ["As", 0.625, 0.125, 0.1383], ["As", 0.875, 0.375, 0.1383], ["As", 0.625, 0.625, 0.1383], ["As", 0.875, 0.875, 0.1383], ["Ga", 0.995, 0.0064, 0.0925], ["Ga", 0.2444, 0.2511, 0.0905], ["Ga", 0.9963, 0.5036, 0.0903], ["Ga", 0.2504, 0.748, 0.0932], ["Ga", 0.4917, 0.0056, 0.0907], ["Ga", 0.7401, 0.2619, 0.0912], ["Ga", 0.4999, 0.5027, 0.0931], ["Ga", 0.7488, 0.7538, 0.0892], ["As", 0.1183, 0.3753, 0.0414], ["As", 0.3649, 0.1277, 0.0431], ["As", 0.122, 0.873, 0.0512], ["As", 0.3756, 0.6222, 0.0451], ["As", 0.6234, 0.3965, 0.0437], ["As", 0.8648, 0.1343, 0.0462], ["As", 0.6155, 0.8866, 0.0406], ["As", 0.8687, 0.6228, 0.0432], ["Ga", 0.9627, 0.2763, 0.9965], ["Ga", 0.2418, 0.9828, 0.0011], ["Ga", 0.9926, 0.7622, 0.0032], ["Ga", 0.2742, 0.4761, 0.9993], ["Ga", 0.4859, 0.2727, 0.0023], ["Ga", 0.699, 0.0596, 0.0007], ["Ga", 0.5141, 0.7299, 0.9983], ["Ga", 0.7525, 0.5097, 0.9838], ["O", 0.8578, 0.38, 0.9681], ["O", 0.0266, 0.6329, 0.8773], ["Zr", 0.391, 0.3429, 0.5586], ["Zr", 0.5682, 0.5778, 0.9091], ["O", 0.5908, 0.4434, 0.7419], ["Zr", 0.3111, 0.283, 0.6664], ["Zr", 0.2299, 0.2956, 0.7856], ["O", 0.6055, 0.6974, 0.6007], ["O", 0.2135, 0.2086, 0.9087], ["Zr", 0.6249, 0.0871, 0.5511], ["Zr", 0.3714, 0.9719, 0.6264], ["Zr", 0.7277, 0.4497, 0.8033], ["O", 0.2231, 0.5591, 0.8505], ["Zr", 0.1716, 0.9006, 0.5267], ["O", 0.624, 0.4838, 0.6453], ["Zr", 0.7956, 0.1337, 0.6814], ["Zr", 0.0078, 0.2222, 0.8759], ["O", 0.2938, 0.6486, 0.6114], ["O", 0.847, 0.8913, 0.8906], ["O", 0.8905, 0.5116, 0.8297], ["O", 0.0698, 0.3924, 0.8959], ["O", 0.8964, 0.8155, 0.616], ["O", 0.8436, 0.1221, 0.8757], ["O", 0.0446, 0.5818, 0.6938], ["O", 0.7362, 0.1379, 0.7463], ["O", 0.613, 0.5861, 0.4903], ["Zr", 0.2657, 0.3797, 0.9074], ["O", 0.0358, 0.5411, 0.5202], ["O", 0.2676, 0.4695, 0.5564], ["O", 0.5094, 0.0762, 0.7392], ["Zr", 0.7126, 0.5248, 0.701], ["Zr", 0.159, 0.7751, 0.7257], ["O", 0.8417, 0.3388, 0.8779], ["O", 0.0239, 0.7968, 0.6819], ["O", 0.0957, 0.7973, 0.5754], ["O", 0.3628, 0.4776, 0.6646], ["O", 0.7048, 0.8786, 0.8168], ["Zr", 0.1767, 0.6784, 0.9093], ["Zr", 0.3962, 0.5325, 0.8312], ["O", 0.6617, 0.4394, 0.9331], ["O", 0.7534, 0.4198, 0.5708], ["O", 0.1164, 0.0101, 0.9613], ["O", 0.0016, 0.2681, 0.5682], ["O", 0.4141, 0.4994, 0.898], ["O", 0.4426, 0.7181, 0.9438], ["O", 0.5882, 0.5191, 0.8406], ["Zr", 0.7063, 0.0047, 0.8711], ["O", 0.4648, 0.8393, 0.6529], ["O", 0.2088, 0.9166, 0.6545], ["O", 0.5877, 0.0568, 0.8212], ["O", 0.3428, 0.9542, 0.9545], ["O", 0.7488, 0.7383, 0.5191], ["Zr", 0.2247, 0.0296, 0.906], ["O", 0.1532, 0.3797, 0.6738], ["O", 0.8628, 0.4818, 0.6643], ["O", 0.9268, 0.2424, 0.6957], ["O", 0.5583, 0.0399, 0.4978], ["Zr", 0.6134, 0.7159, 0.8107], ["Zr", 0.9814, 0.4008, 0.711], ["O", 0.2133, 0.2036, 0.7288], ["O", 0.7865, 0.1793, 0.5245], ["O", 0.4191, 0.3118, 0.7196], ["O", 0.351, 0.3354, 0.848], ["O", 0.646, 0.6585, 0.9693], ["O", 0.0795, 0.4274, 0.7688], ["O", 0.6137, 0.8917, 0.9111], ["Zr", 0.8797, 0.8187, 0.5509], ["O", 0.515, 0.0267, 0.5952], ["O", 0.2133, 0.7228, 0.5071], ["O", 0.6011, 0.2938, 0.804], ["O", 0.0576, 0.0404, 0.8812], ["O", 0.4139, 0.3876, 0.4871], ["Zr", 0.4714, 0.6039, 0.6267], ["Zr", 0.3263, 0.0656, 0.7372], ["O", 0.7414, 0.1737, 0.613], ["O", 0.6659, 0.2692, 0.6804], ["O", 0.2812, 0.2358, 0.5178], ["Zr", 0.652, 0.9839, 0.7631], ["O", 0.9578, 0.1918, 0.9436], ["O", 0.6202, 0.1959, 0.9798], ["O", 0.3938, 0.0363, 0.8764], ["O", 0.04, 0.0245, 0.5725], ["O", 0.1014, 0.2393, 0.8226], ["O", 0.3179, 0.4566, 0.7768], ["Zr", 0.1767, 0.6154, 0.5581], ["O", 0.8873, 0.8602, 0.9726], ["O", 0.6094, 0.186, 0.8904], ["O", 0.5613, 0.2561, 0.5545], ["O", 0.8535, 0.6178, 0.5788], ["O", 0.0956, 0.7328, 0.9592], ["O", 0.2652, 0.001, 0.5692], ["O", 0.3571, 0.1026, 0.6708], ["Zr", 0.1613, 0.1628, 0.5567], ["O", 0.536, 0.6348, 0.6913], ["O", 0.9873, 0.8767, 0.5019], ["Zr", 0.4321, 0.8571, 0.9023], ["Zr", 0.7467, 0.2467, 0.9257], ["O", 0.2538, 0.2459, 0.6013], ["Zr", 0.426, 0.519, 0.7286], ["O", 0.4542, 0.3063, 0.6237], ["Zr", 0.5823, 0.253, 0.7396], ["O", 0.7159, 0.6118, 0.7752], ["O", 0.4692, 0.7195, 0.8579], ["Zr", 0.8855, 0.1212, 0.578], ["O", 0.7892, 0.9715, 0.5589], ["Zr", 0.9296, 0.4449, 0.5623], ["Zr", 0.9189, 0.4935, 0.8982], ["O", 0.463, 0.6296, 0.7801], ["Zr", 0.6186, 0.807, 0.6833], ["O", 0.8534, 0.6101, 0.9419], ["Zr", 0.4776, 0.1814, 0.8447], ["O", 0.2176, 0.5264, 0.9454], ["O", 0.7658, 0.0594, 0.9454], ["O", 0.3385, 0.8932, 0.4825], ["O", 0.0857, 0.7052, 0.7784], ["O", 0.2458, 0.9149, 0.7478], ["Zr", 0.0468, 0.9167, 0.6315], ["O", 0.2719, 0.648, 0.709], ["O", 0.363, 0.3542, 0.9698], ["O", 0.7101, 0.9594, 0.6938], ["O", 0.8211, 0.4226, 0.7459], ["O", 0.5859, 0.8201, 0.7474], ["O", 0.0603, 0.5524, 0.6074], ["Zr", 0.6291, 0.3268, 0.6142], ["Zr", 0.6748, 0.5885, 0.5573], ["Zr", 0.9218, 0.656, 0.6486], ["O", 0.5126, 0.4957, 0.573], ["O", 0.9251, 0.0519, 0.6424], ["O", 0.7675, 0.6914, 0.682], ["Zr", 0.9426, 0.004, 0.9327], ["O", 0.8839, 0.3943, 0.4951], ["O", 0.3487, 0.1551, 0.7948], ["O", 0.2496, 0.8346, 0.8888], ["Zr", 0.1934, 0.5486, 0.6587], ["Zr", 0.0642, 0.5649, 0.813], ["O", 0.1295, 0.0624, 0.4959], ["O", 0.6978, 0.6821, 0.8776], ["Zr", 0.7696, 0.7699, 0.9285]]}, "definitions": "The barrier for holes is the channel's valence edge less the insulator's, and that for electrons is the insulator's conduction edge less the channel's. By our own rule, the glass's valence edge passes over one filled level for every 20 anions, which in oxides usually puts it 0.2 to 0.7 eV under the highest, and with nitrogen can put it further. Its conduction edge passes over up to as many empty levels that are spread over fewer than ten atoms.", "run_times": ["r²SCAN and HSE06 on the channel's crystal in our DFT code (8 atoms): 46 s on 16 vCPUs (Intel Xeon).", "melt, quench and vibrations of the glass with PET-MAD, 6 runs (99 atoms): 888 to 1,535 s each on 4 vCPUs (AMD EPYC, Intel Xeon).", "r²SCAN relaxation of the glass in our DFT code, 6 runs (99 atoms): 70 to 394 s each on 16 vCPUs (AMD EPYC, Intel Xeon).", "levels of the glass in our DFT code, once with HSE06 and twice with dielectric-dependent PBE0, 6 runs (99 atoms): 195 to 486 s each on 16 vCPUs (AMD EPYC, Intel Xeon).", "melt and quench of the insulator on the channel with PET-MAD, 10 runs (226 atoms): 522 to 1,272 s each on 16 vCPUs (AMD EPYC, Intel Xeon).", "r²SCAN relaxation of the stack in our DFT code, 10 runs (226 atoms): 233 to 389 s each on 16 vCPUs (AMD EPYC, Intel Xeon)."]}